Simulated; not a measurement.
{"formula": "Zr3Ru2Si4", "space_group": "C2/m", "property": "electric field gradients and quadrupole couplings", "method": {"name": "r²SCAN", "program": "dft", "known_error": "In our tests on 74 crystals, 83 quadrupole couplings of various elements lay typically 10% from the measured ones, and within 25% four times in five, though small ones can be far off."}, "notes": ["The gradients are for atoms at rest. Vzz is the tensor's principal value of largest size. A coupling is the size of eQVzz/h, for the isotope's tabulated quadrupole moment Q (Stone, IAEA, INDC(NDS)-0833, 2021). A site's number counts its element's sites in the structure's order."], "caution": "Some of these results are doubtful; see the notes after them.", "structure": {"cell": {"a": 10.169, "b": 4.018, "c": 7.714, "beta": 110.24}, "sites": [["Zr", "2a", 0, 0, 0], ["Zr", "4i", 0.3765, 0, 0.3033], ["Ru", "4i", 0.3155, 0, 0.6435], ["Si", "4i", 0.0862, 0, 0.4057], ["Si", "4i", 0.2814, 0, 0.9295]], "relaxed_in": "r²SCAN", "starting_structure": "a calculated one from the Alexandria database"}, "values": {"sites": {"Zr1": {"Vzz_1e21_V_per_m2": -3.37, "asymmetry": 0.02, "isotope": "91Zr", "quadrupole_coupling_size_MHz": 14.3, "highest_NQR_line_MHz": 4.3}, "Zr2": {"Vzz_1e21_V_per_m2": 5.07, "asymmetry": 0.49, "isotope": "91Zr", "quadrupole_coupling_size_MHz": 21.6, "highest_NQR_line_MHz": 6.2}, "Ru": {"Vzz_1e21_V_per_m2": 5.1, "asymmetry": 0.58, "Vzz_axis": "at 86° to its shortest bond (to Si)", "isotope": "101Ru", "quadrupole_coupling_size_MHz": 56.7, "highest_NQR_line_MHz": 16.1}, "Si1": {"Vzz_1e21_V_per_m2": -3.67, "asymmetry": 0.89}, "Si2": {"Vzz_1e21_V_per_m2": -4.15, "asymmetry": 0.36}}}, "ground_state": {"method": "r²SCAN", "program": "dft", "energy_above_hull_meV_per_atom": 76, "magnetic_order": "none"}, "notes_on_the_results": {"notes": ["By Löwdin's projections, Ru's d orbitals hold 7.53 electrons, and dxy + dx²−y² − (dxz + dyz)/2 − dz² is +0.08, with z along the axis of Vzz. These counts move charge from anions to cations, so they compare only between sites with like neighbours, and to about 0.03 electron. A positive imbalance makes Vzz more positive, but uneven p orbitals, which aren't counted, often outweigh it.", "At Zr1, Zr2, Si1 and Si2, a coarser mesh of k-points may change the gradient by up to a quarter, or by 0.04 × 10²¹ V/m² where it is small.", "Where the asymmetry is near 1, Vzz's sign and axis say little."]}, "run_times": {"this_property": ["r²SCAN single point with electric field gradients, 2 runs (9 atoms): 9 s (1,512 k-points) and 39 s (2,800 k-points) on 16 vCPUs.", "r²SCAN single point (9 atoms, 576 k-points): 6 s on 16 vCPUs (AMD EPYC).", "Together these used 14 vCPU-minutes."]}}